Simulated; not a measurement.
{"material": "amorphous Ta₀.₇Sr₀.₃O₂.₀₅ on Ge", "family": "amorphous insulators on silicon, germanium and other cubic channels", "design": {"channel": "Ge", "host": "Ta", "guest": "Sr", "share": 0.3, "nitrogen": 0}, "what": "one cell of amorphous Ta₀.₇Sr₀.₃O₂.₀₅", "formula": "Sr10Ta22O65", "method": "Quenched from the melt with the learned potential PET-MAD, which also gave the vibrations, and relaxed with its cell in r²SCAN (our DFT code). The gap with vibrations is from one snapshot, so its difference from the gap at rest is noisy. A gap is at Γ. It passes over one filled level for every 20 anions, and up to as many empty ones that are spread over fewer than ten atoms. The optical permittivity is from r²SCAN in VASP.", "check_against_measurements": {"summary": "This method failed its check, against internal photoemission from one group on 12 channels and photoemission from seven groups on silicon. Between channels, a change in the insulator's conduction edge over the channel's valence edge was 0.68 eV off (root mean square), where 0.5 was allowed and predicting no change gives 0.70. A change of insulator was 0.69 eV off for electrons, against 0.64, and 0.87 for holes, against 0.92. Without silica, both were about twice as far off as predicting no change. Against internal photoemission, the conduction edges of insulators other than silica lay 0.5 eV too low on silicon, on average, and 0.5 eV too high on germanium. Barriers for holes were 0.7 eV too high on average, and Al₂O₃'s and HfO₂'s on silicon 0.9 to 2.3 eV too high. Nine of the alloy channels weren't compared, SiGe among them. The channel's gap, which the barrier for electrons subtracts, is unchecked, as are the density, the permittivity and the bonds.", "properties": {}}, "caveats": ["By our own rule, a cell is partly crystallised if its cations' strongest Bragg peak is over half a perfect crystal's. Glassy ones have 0.15 to 0.4 of it, and some lie between.", "The hybrid's gaps of these glasses can miss those of real films by about 2 eV either way. Silica's is 9.9 eV against a measured 8.9 (Afanas'ev and Stesmans, 2000)."], "quench_ps": 14.1, "partly_crystallised": false, "density_g_cm3": 6.434, "optical_permittivity_zz": 3.607, "gap_ev": {"r2scan": 4.207, "hse06": 5.281, "dielectric_dependent_pbe0": 6.305, "dielectric_dependent_pbe0_with_vibrations": 6.174}, "cations": {"Sr": {"anions_around": 7.0, "median_bond_angstrom": 2.575}, "Ta": {"anions_around": 5.545, "median_bond_angstrom": 1.957}}, "largest_force_left_ev_angstrom": 0.035, "structure_from_learned_potential": {"lattice_angstrom": [[11.561, 0.0, 0.0], [0.0, 11.561, 0.0], [0.0, 0.0, 11.561]], "sites_fractional": [["O", 0.3288, 0.6078, 0.1803], ["Ta", 0.2805, 0.6221, 0.0192], ["O", 0.0827, 0.0077, 0.1569], ["O", 0.4537, 0.7475, 0.3037], ["Ta", 0.0318, 0.279, 0.4633], ["Ta", 0.2365, 0.9813, 0.5364], ["O", 0.9678, 0.4229, 0.8209], ["Ta", 0.5067, 0.2821, 0.451], ["O", 0.6732, 0.0624, 0.9776], ["O", 0.2159, 0.4474, 0.756], ["Sr", 0.9382, 0.5624, 0.0168], ["O", 0.4355, 0.3101, 0.1231], ["O", 0.9554, 0.0091, 0.978], ["O", 0.9062, 0.5797, 0.2305], ["O", 0.2528, 0.6734, 0.6536], ["Sr", 0.2608, 0.4383, 0.2847], ["Ta", 0.727, 0.1998, 0.0365], ["Ta", 0.1406, 0.1282, 0.2777], ["O", 0.8972, 0.1752, 0.7426], ["Ta", 0.0609, 0.88, 0.0362], ["O", 0.2402, 0.8148, 0.4663], ["O", 0.056, 0.3416, 0.6124], ["O", 0.6026, 0.1643, 0.5212], ["Sr", 0.4081, 0.5045, 0.6609], ["O", 0.4415, 0.7312, 0.0348], ["O", 0.4742, 0.9657, 0.2041], ["O", 0.8394, 0.1356, 0.1408], ["O", 0.4683, 0.4104, 0.3401], ["O", 0.281, 0.7235, 0.877], ["O", 0.3709, 0.5067, 0.9593], ["O", 0.6101, 0.1805, 0.1669], ["O", 0.7706, 0.7151, 0.6564], ["Sr", 0.2819, 0.31, 0.9412], ["O", 0.7833, 0.3891, 0.6702], ["O", 0.5856, 0.4114, 0.5473], ["O", 0.1128, 0.6418, 0.3491], ["O", 0.5603, 0.5153, 0.1524], ["O", 0.1072, 0.1898, 0.9419], ["O", 0.2821, 0.1539, 0.7803], ["Ta", 0.4418, 0.1238, 0.1546], ["Ta", 0.7446, 0.3927, 0.5095], ["Sr", 0.5747, 0.4503, 0.9268], ["Sr", 0.2752, 0.8419, 0.2564], ["O", 0.8881, 0.2634, 0.9744], ["O", 0.1796, 0.8939, 0.6702], ["O", 0.055, 0.6416, 0.7847], ["Ta", 0.2017, 0.6563, 0.4943], ["O", 0.4653, 0.1893, 0.3262], ["Ta", 0.9959, 0.1557, 0.0486], ["Ta", 0.772, 0.7934, 0.5147], ["O", 0.6916, 0.3605, 0.0943], ["O", 0.0973, 0.873, 0.8749], ["O", 0.1799, 0.2584, 0.3812], ["O", 0.3839, 0.2832, 0.5627], ["O", 0.718, 0.9456, 0.2791], ["O", 0.9447, 0.7785, 0.0604], ["O", 0.5635, 0.8679, 0.6795], ["Ta", 0.6881, 0.6864, 0.8016], ["Sr", 0.0796, 0.0707, 0.7717], ["O", 0.5512, 0.6108, 0.7779], ["O", 0.3817, 0.0372, 0.5848], ["O", 0.6768, 0.8102, 0.8998], ["Sr", 0.7701, 0.9008, 0.0722], ["O", 0.861, 0.2755, 0.4819], ["O", 0.6697, 0.3233, 0.3578], ["O", 0.5359, 0.0905, 0.7323], ["O", 0.9979, 0.1363, 0.3721], ["Sr", 0.775, 0.1284, 0.3509], ["O", 0.2195, 0.0109, 0.3703], ["O", 0.0171, 0.42, 0.3835], ["O", 0.1345, 0.0981, 0.5666], ["O", 0.3093, 0.5487, 0.4634], ["O", 0.2817, 0.1408, 0.1886], ["O", 0.9048, 0.7415, 0.4368], ["Ta", 0.0739, 0.4822, 0.708], ["O", 0.1887, 0.7887, 0.0783], ["Ta", 0.4116, 0.1974, 0.7066], ["O", 0.6995, 0.2784, 0.878], ["Ta", 0.9567, 0.5841, 0.374], ["O", 0.7372, 0.9518, 0.5419], ["O", 0.0653, 0.5747, 0.5612], ["O", 0.6541, 0.7529, 0.4216], ["O", 0.7614, 0.577, 0.8899], ["Ta", 0.5793, 0.8721, 0.3038], ["Ta", 0.4972, 0.6653, 0.1674], ["Ta", 0.8433, 0.3055, 0.802], ["Ta", 0.5689, 0.9954, 0.5892], ["O", 0.6306, 0.7641, 0.1744], ["Sr", 0.5141, 0.9424, 0.8892], ["O", 0.4249, 0.1039, 0.0002], ["O", 0.1464, 0.5374, 0.0308], ["O", 0.0698, 0.24, 0.1706], ["O", 0.4481, 0.3263, 0.793], ["Ta", 0.5669, 0.3547, 0.2102], ["O", 0.814, 0.5267, 0.4609], ["Ta", 0.1693, 0.7576, 0.7726], ["O", 0.5211, 0.9443, 0.4402]]}, "structure_after_r2scan": {"lattice_angstrom": [[11.932, -0.035, 0.027], [-0.035, 10.814, 0.197], [0.027, 0.197, 11.8]], "sites_fractional": [["O", 0.3221, 0.6069, 0.1735], ["Ta", 0.2789, 0.6313, 0.0126], ["O", 0.0728, 0.0184, 0.138], ["O", 0.4487, 0.7277, 0.3161], ["Ta", 0.0286, 0.2646, 0.4671], ["Ta", 0.2007, 0.9881, 0.5188], ["O", 0.969, 0.4263, 0.8161], ["Ta", 0.5212, 0.2931, 0.4585], ["O", 0.6743, 0.0453, 0.9872], ["O", 0.2146, 0.4396, 0.753], ["Sr", 0.9449, 0.5421, 0.0146], ["O", 0.4371, 0.3043, 0.1318], ["O", 0.9525, 0.0184, 0.963], ["O", 0.9315, 0.5903, 0.2269], ["O", 0.2626, 0.6823, 0.6576], ["Sr", 0.2828, 0.4295, 0.2994], ["Ta", 0.7241, 0.1942, 0.0406], ["Ta", 0.1272, 0.1371, 0.2617], ["O", 0.8727, 0.192, 0.7557], ["Ta", 0.0606, 0.8857, 0.0229], ["O", 0.263, 0.8257, 0.47], ["O", 0.0524, 0.3396, 0.6125], ["O", 0.6122, 0.1632, 0.5348], ["Sr", 0.4134, 0.5092, 0.6661], ["O", 0.4391, 0.7512, 0.0424], ["O", 0.4674, 0.9616, 0.2498], ["O", 0.8403, 0.1262, 0.1349], ["O", 0.4857, 0.4282, 0.3409], ["O", 0.2861, 0.7413, 0.873], ["O", 0.3706, 0.5132, 0.9528], ["O", 0.6079, 0.1667, 0.1662], ["O", 0.8007, 0.7034, 0.6575], ["Sr", 0.2734, 0.3127, 0.9278], ["O", 0.7799, 0.4054, 0.6625], ["O", 0.5986, 0.4269, 0.5387], ["O", 0.1286, 0.6637, 0.3548], ["O", 0.55, 0.5128, 0.1391], ["O", 0.0914, 0.2137, 0.9262], ["O", 0.2629, 0.1456, 0.7716], ["Ta", 0.4382, 0.1157, 0.1666], ["Ta", 0.7552, 0.4027, 0.5048], ["Sr", 0.5647, 0.4479, 0.9335], ["Sr", 0.2698, 0.8372, 0.2563], ["O", 0.8766, 0.287, 0.9799], ["O", 0.1442, 0.8962, 0.6502], ["O", 0.0633, 0.648, 0.7845], ["Ta", 0.2106, 0.661, 0.5025], ["O", 0.4847, 0.2007, 0.3297], ["Ta", 0.9895, 0.1703, 0.0359], ["Ta", 0.7893, 0.7784, 0.5132], ["O", 0.6926, 0.361, 0.106], ["O", 0.1075, 0.8912, 0.868], ["O", 0.1723, 0.2533, 0.3751], ["O", 0.3966, 0.2979, 0.5587], ["O", 0.7048, 0.9383, 0.2954], ["O", 0.9502, 0.7718, 0.0429], ["O", 0.6272, 0.8537, 0.7034], ["Ta", 0.7015, 0.6791, 0.7946], ["Sr", 0.0543, 0.0908, 0.7602], ["O", 0.5635, 0.6078, 0.7763], ["O", 0.3268, 0.0692, 0.5578], ["O", 0.6936, 0.7765, 0.9185], ["Sr", 0.773, 0.8814, 0.0902], ["O", 0.8638, 0.2733, 0.4871], ["O", 0.6794, 0.3279, 0.3592], ["O", 0.4995, 0.0522, 0.7168], ["O", 0.985, 0.1494, 0.3464], ["Sr", 0.7825, 0.1273, 0.3458], ["O", 0.1604, 0.9916, 0.3599], ["O", 0.0263, 0.4275, 0.3912], ["O", 0.086, 0.1106, 0.5484], ["O", 0.3081, 0.5398, 0.4753], ["O", 0.281, 0.1281, 0.2037], ["O", 0.9189, 0.7606, 0.4265], ["Ta", 0.0764, 0.4793, 0.7059], ["O", 0.1883, 0.7968, 0.0726], ["Ta", 0.3898, 0.1802, 0.6936], ["O", 0.6903, 0.2793, 0.8882], ["Ta", 0.9765, 0.5958, 0.3688], ["O", 0.76, 0.9492, 0.5373], ["O", 0.0722, 0.5884, 0.5652], ["O", 0.6612, 0.7336, 0.4384], ["O", 0.7687, 0.5386, 0.866], ["Ta", 0.5757, 0.8528, 0.3316], ["Ta", 0.4863, 0.6645, 0.1705], ["Ta", 0.8248, 0.3342, 0.8078], ["Ta", 0.6051, 0.9857, 0.601], ["O", 0.6201, 0.7603, 0.1923], ["Sr", 0.5231, 0.9161, 0.9024], ["O", 0.4258, 0.0693, 0.0225], ["O", 0.1507, 0.5388, 0.0122], ["O", 0.072, 0.2589, 0.1511], ["O", 0.4391, 0.3074, 0.7844], ["Ta", 0.5704, 0.3473, 0.2166], ["O", 0.8288, 0.5446, 0.4552], ["Ta", 0.1723, 0.7678, 0.7687], ["O", 0.528, 0.9224, 0.4831]]}, "run_times": ["r²SCAN and HSE06 on the channel's crystal in our DFT code (8 atoms): 44 s on 16 vCPUs (Intel Xeon).", "melt, quench and vibrations of the glass with PET-MAD, 6 runs (97 atoms): 880 to 2,720 s each on 4 vCPUs (AMD EPYC, Intel Xeon).", "r²SCAN relaxation of the glass in our DFT code, 6 runs (97 atoms): 278 to 784 s each on 16 vCPUs (AMD EPYC, Intel Xeon).", "levels of the glass in our DFT code, once with HSE06 and twice with dielectric-dependent PBE0, 6 runs (97 atoms): 227 to 385 s each on 16 vCPUs (AMD EPYC, Intel Xeon).", "melt and quench of the insulator on the channel with PET-MAD, 10 runs (226 atoms): 531 to 2,724 s each on 16 vCPUs (AMD EPYC, Intel Xeon).", "r²SCAN relaxation of the stack in our DFT code, 10 runs (226 atoms): 193 to 867 s each on 16 vCPUs (AMD EPYC, Intel Xeon)."]}